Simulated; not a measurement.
{"formula": "MgFe4(PO4)4", "space_group": "P1", "property": "Bader charges", "method": {"name": "r²SCAN+U (U = 2.5 eV on Fe), with Bader's analysis of the density", "program": "our DFT code", "known_error": "In our tests on over 100 crystals, our DFT code's and VASP's mean charges of an element differed by 0.01 e in the median, and by about 0.3 e at most, in perchlorates, where our DFT code's match a calculation with all the electrons."}, "notes": ["Sites are numbered by element in the order of the structure's list, and are given only where an element's atoms differ by 0.05 e or more.", "A Bader charge is not an oxidation state: in a salt it's usually smaller, and in an alloy it also counts how the atoms share the space.", "Our own script averages the atoms' charges, and gives any maximum of the density on a bond between two like atoms of a non-metal or metalloid to those atoms.", "The remaining notes are on the crystal's structure and ground state.", "In our tests on oxides, the gap in r²SCAN with a U missed measured ones by 0.5 eV on average, and was about as often too wide as too narrow.", "r²SCAN+U can choose the wrong magnetic order, or give one to a crystal that really has none."], "values": {"mean_charges_e": {"Mg": 1.77, "Fe": 1.74, "P": 3.89, "O": -1.52}, "charges_of_unlike_sites_e": {"Fe1": 1.97, "Fe2": 1.98, "Fe3": 1.49, "Fe4": 1.52, "O1": -1.45, "O2": -1.5, "O3": -1.6, "O4": -1.58, "O5": -1.46, "O6": -1.5, "O7": -1.5, "O8": -1.49, "O9": -1.52, "O10": -1.51, "O11": -1.6, "O12": -1.49, "O13": -1.49, "O14": -1.59, "O15": -1.53, "O16": -1.47}, "mean_basin_volumes_Å3": {"Mg": 5.5, "Fe": 11.1, "P": 2.8, "O": 17.7}}, "structure": {"cell": {"a": 5.168, "b": 8.398, "c": 9.024, "alpha": 88.54, "beta": 86.82, "gamma": 73.25}, "sites": [["Mg", "1a", 0.0028, -0.0022, 0.0015], ["Fe", "1a", 0.0138, 0.6041, 0.8206], ["Fe", "1a", 0.4939, 0.6825, 0.3313], ["Fe", "1a", 0.5425, 0.2407, 0.8545], ["Fe", "1a", 0.8989, 0.0934, 0.3802], ["P", "1a", 0.0469, 0.6963, 0.4932], ["P", "1a", 0.0799, 0.2228, 0.6957], ["P", "1a", 0.436, 0.6202, 0.9959], ["P", "1a", 0.4613, 0.0435, 0.1842], ["O", "1a", 0.0064, 0.7475, 0.6579], ["O", "1a", 0.1088, 0.8415, 0.3977], ["O", "1a", 0.1507, 0.0892, 0.1685], ["O", "1a", 0.1726, 0.7607, 0.97], ["O", "1a", 0.3098, 0.557, 0.4646], ["O", "1a", 0.3771, 0.4793, 0.9027], ["O", "1a", 0.3862, 0.1541, 0.6995], ["O", "1a", 0.4713, 0.5604, 0.1553], ["O", "1a", 0.5365, 0.1387, 0.3075], ["O", "1a", 0.571, 0.8557, 0.2105], ["O", "1a", 0.6019, 0.0784, 0.0346], ["O", "1a", 0.6806, 0.6673, 0.9296], ["O", "1a", 0.7992, 0.652, 0.4458], ["O", "1a", 0.9505, 0.1386, 0.8249], ["O", "1a", 0.9714, 0.1981, 0.5498], ["O", "1a", 0.9872, 0.4106, 0.7337]], "relaxed_in": "r²SCAN+U (U = 2.5 eV on Fe)", "starting_structure": "a calculated one from the Materials Project"}, "ground_state": {"method": "r²SCAN+U", "program": "our DFT code", "energy_above_hull_meV_per_atom": 96, "magnetic_order": "antiferromagnetic"}, "notes_on_the_results": {"notes": ["The basins leave out 8% of the cell, where the density is under 0.001 electrons per bohr³."]}, "run_times": {"this_property": ["Our DFT code, r²SCAN+U single point with Bader charges (50 atoms, 64 k-points, spin-polarised): 11 min on 16 vCPUs (Intel Xeon)."]}}